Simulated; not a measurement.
{"formula": "CoTiTe2", "space_group": "Cmce", "property": "electric field gradients and quadrupole couplings", "method": {"name": "r²SCAN+rVV10", "program": "dft", "known_error": "In our tests on 74 crystals, none a known magnet or with a U, 83 quadrupole couplings lay typically 10% from the measured ones, but small ones can be far off, and in four salts with nearly degenerate d orbitals Fe's Mössbauer splittings were mostly 1.6 to 3 times too large."}, "notes": ["The gradients are for atoms at rest. Vzz is the tensor's principal value of largest size. A coupling is the size of eQVzz/h, for the isotope's tabulated quadrupole moment Q (Stone, IAEA, INDC(NDS)-0833, 2021). A site's number counts its element's sites in the structure's order.", "Spin–orbit coupling is left out, which can move the gradients at and beside Te. In our tests it moved some heavy elements' by next to nothing, and Bi's in Bi₂Se₃ by over half.", "The gradients are those of the magnetic state, whose order, uneven filling of the orbitals or slight distortion can give a site a gradient or an asymmetry that the structure's symmetry forbids. Where it makes a site's atoms differ, the largest is given. An NQR line leaves out the hyperfine field of that order, which would split it.", "The remaining notes are on the crystal's structure and ground state.", "r²SCAN+rVV10 can give a metal moments that are too large, or that the real one lacks, and can choose the wrong order.", "r²SCAN puts the magnetic metals Cr, Fe and Co too low in energy beside many of their compounds, so this crystal's energy above the hull may be too high."], "caution": "Some of these results are doubtful; see the notes after them.", "values": {"sites": {"Co": {"Vzz_1e21_V_per_m2": 5.51, "asymmetry": 0.05, "Vzz_axis": "towards a neighbouring Te", "isotope": "59Co", "quadrupole_coupling_size_MHz": 55.9, "highest_NQR_line_MHz": 12.0}, "Ti": {"Vzz_1e21_V_per_m2": 4.61, "asymmetry": 0.1, "isotope": "49Ti", "quadrupole_coupling_size_MHz": 27.5, "highest_NQR_line_MHz": 5.89}, "Te1": {"Vzz_1e21_V_per_m2": 10.9, "asymmetry": 0.5}, "Te2": {"Vzz_1e21_V_per_m2": -12.0, "asymmetry": 0.52}}}, "structure": {"cell": {"a": 7.8, "b": 14.687, "c": 6.33}, "sites": [["Co", "8f", 0, 0.0581, 0.147], ["Ti", "8d", 0.2842, 0, 0], ["Te", "8e", 0.25, 0.158, 0.25], ["Te", "8f", 0, 0.1069, 0.7544]], "relaxed_in": "r²SCAN+rVV10", "starting_structure": "a calculated one, made by putting other elements into a structure from the Materials Project or the Crystallography Open Database and relaxing it with the learned potential PET-OMat"}, "ground_state": {"method": "r²SCAN+rVV10", "program": "dft", "energy_above_hull_meV_per_atom": 72, "magnetic_order": "ferrimagnetic", "kind_of_order_is_decided_in_this_method": false}, "notes_on_the_results": {"notes": ["Among the atoms of Co, Vzz lies along 2 different directions.", "By Löwdin's projections, Co's d orbitals hold 7.93 electrons, and dxy + dx²−y² − (dxz + dyz)/2 − dz² is +0.10, with z along the axis of Vzz. These counts move charge from anions to cations, so they compare only between sites with like neighbours, and to about 0.03 electron. A positive imbalance makes Vzz more positive, but uneven p orbitals, which aren't counted, often outweigh it.", "At Ti, Te1 and Te2, a coarser mesh of k-points may change the gradient by up to a quarter, or by 0.04 × 10²¹ V/m² where it is small.", "The remaining notes are on the crystal's structure and ground state.", "Another structure of this formula, one from our own calculations in space group P3m1, lies 47 meV per atom below the crystal.", "The magnetic order is undecided, since the lowest states are too close to rank with confidence."]}, "run_times": {"this_property": ["r²SCAN+rVV10 single point with electric field gradients, 2 runs (16 atoms, spin-polarised): 82 s (240 k-points) and 91 s (504 k-points) on 16 vCPUs.", "r²SCAN+rVV10 single point (16 atoms, 280 k-points, spin-polarised): 88 s on 16 vCPUs (Intel Xeon).", "Together these used 70 vCPU-minutes."]}}